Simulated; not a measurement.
{"formula": "SrCa2LaAu4", "space_group": "R-3m", "property": "surface energy and work function", "of": {"face": "(0 0 0 1)", "terminations": ["Sr, with Au at 1.16 Å beneath it as cut", "Au, with Ca at 0.94 Å beneath it as cut"]}, "method": {"name": "r²SCAN on a slab", "program": "dft", "known_error": "In our r²SCAN tests, work functions were 0.2 eV too low on average and up to 0.7 (37 faces of 16 crystals), and five elements' mean surface energies within 21% of measurement; compounds' are untested."}, "notes": ["The surface stress is rough: in our test on one face of a metal, it went from 0.8 to 1.9 N/m with the mesh and the thickness.", "The cut breaks 16.8 Sr–Au (3.24 to 3.31 Å), 12.6 Sr–Ca (3.68 Å) and 8.4 Ca–Au (3.27 Å) bonds per nm², for the two new faces together.", "The slab's two sides differ, so its energy and stress are their means, and any pair of numbers is in the order of the terminations.", "The slab is bare and stoichiometric. A learned potential (PET-OMat) chose its cut and starting positions, from which r²SCAN relaxed it, with its middle held. A reconstruction may have been missed, and no other thickness was tried.", "The values leave out spin–orbit coupling."], "values": {"mean_surface_energy_J_per_m2": 0.67, "work_function_eV": [2.42, 3.24], "mean_tensile_surface_stress_averaged_over_directions_N_per_m": 1.1, "outer_atoms_move_out_from_slab_middle_A": [{"Sr": 0.07}, {"Au": -0.22}]}, "structure": {"cell": {"a": 5.237, "c": 25.698}, "sites": [["Sr", "3a", 0, 0, 0], ["Ca", "6c", 0, 0, 0.2515], ["La", "3b", 0, 0, 0.5], ["Au", "6c", 0, 0, 0.1287], ["Au", "6c", 0, 0, 0.3787]], "relaxed_in": "r²SCAN", "starting_structure": "a calculated one from the Alexandria database", "slab": {"atoms": 16, "thickness_A": 17.1, "surface_cell": {"a": 5.24, "b": 5.24, "gamma": 120.0}}}, "ground_state": {"method": "r²SCAN", "program": "dft", "energy_above_hull_meV_per_atom": 38, "magnetic_order": "none"}, "notes_on_the_results": {"notes": ["Another cut of this face gives 0.7 J/m², as the mean of its two sides.", "Another cut of this face gives 0.76 J/m²."]}, "run_times": {"this_property": ["The learned potential PET-OMat, first guess at the structure, which DFT may not use (8 atoms): 7 s on 4 vCPUs (Intel Xeon).", "The learned potential PET-OMat, screening and relaxations of candidate slabs, 3 runs (at most 112 atoms): from 33 s (1 face) to 3.3 min (15 faces) on 16 vCPUs, summing to 4.8 min.", "r²SCAN relaxation in a fixed cell, 7 runs (cell with vacuum): from 35 s (16 atoms, 49 k-points, 4 steps) to 1.8 min (48 atoms, 21 k-points, 6 steps) on 16 vCPUs, summing to 7.4 min.", "r²SCAN single point, 12 runs: from 18 s (8 atoms, 968 k-points) to 2.5 min (16 atoms, 660 k-points) on 16 vCPUs, summing to 13 min.", "Together these used 6.6 vCPU-hours.", "These runs were for 7 cuts of its faces together."]}}